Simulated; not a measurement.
{"formula": "C34H35N3O2", "space_group": "P1", "property": "spin–orbit splittings at the band edges", "method": {"name": "r²SCAN with spin–orbit coupling", "program": "dft", "known_error": "In our tests on 11 semiconductors with no atom heavier than tellurium, r²SCAN's split-off energies were typically 5% under the measured ones (in Carrier and Wei, arXiv:cond-mat/0403409), while its gaps are usually too narrow, and its spin splittings have had only one test against measurement (Sakano et al., arXiv:1205.3005)."}, "notes": ["The bands, and so the gap, were made self-consistent with spin–orbit coupling, with no atom moved.", "Coordinates of k are in the reciprocal axes of the conventional cell.", "The remaining notes are on the crystal's structure and ground state.", "In a crystal of molecules, the gap in r²SCAN+rVV10 was typically 35 to 45% narrower than by G₀W₀ in our tests."], "caution": "The crystal's structure or ground state is in some doubt; see the notes after the results.", "structure": {"cell": {"a": 6.176, "b": 7.564, "c": 14.281, "alpha": 101.45, "beta": 92.91, "gamma": 89.82}, "sites": [["C", "1a", 0, 0, 0], ["C", "1a", 0.0494, 0.0721, 0.7036], ["C", "1a", 0.1114, 0.1907, 0.7878], ["C", "1a", 0.1116, 0.7157, 0.8917], ["C", "1a", 0.1286, 0.8766, 0.5476], ["C", "1a", 0.1766, 0.7521, 0.3802], ["C", "1a", 0.2019, 0.9925, 0.6392], ["C", "1a", 0.2491, 0.861, 0.4658], ["C", "1a", 0.3302, 0.2286, 0.8102], ["C", "1a", 0.3418, 0.2637, 0.383], ["C", "1a", 0.38, 0.4505, 0.5466], ["C", "1a", 0.374, 0.4143, 0.0597], ["C", "1a", 0.4214, 0.0318, 0.6632], ["C", "1a", 0.4284, 0.1447, 0.3091], ["C", "1a", 0.4617, 0.323, 0.4705], ["C", "1a", 0.4839, 0.1479, 0.7482], ["C", "1a", 0.4585, 0.7027, 0.1688], ["C", "1a", 0.5048, 0.5089, 0.6294], ["C", "1a", 0.5692, 0.3918, 0.1222], ["C", "1a", 0.6407, 0.0763, 0.3188], ["C", "1a", 0.6756, 0.2549, 0.481], ["C", "1a", 0.6654, 0.7483, 0.2312], ["C", "1a", 0.7164, 0.442, 0.6395], ["C", "1a", 0.722, 0.8151, 0.8908], ["C", "1a", 0.7386, 0.9455, 0.2386], ["C", "1a", 0.759, 0.1308, 0.4041], ["C", "1a", 0.7999, 0.3181, 0.5669], ["C", "1a", 0.7878, 0.4801, 0.1156], ["C", "1a", 0.8085, 0.5469, 0.021], ["C", "1a", 0.8611, 0.6721, 0.4533], ["C", "1a", 0.9133, 0.5268, 0.2813], ["C", "1a", 0.933, 0.7807, 0.5392], ["C", "1a", 0.9307, 0.8084, 0.9523], ["C", "1a", 0.9831, 0.6544, 0.3725], ["H", "1a", 0.0512, 0.4432, 0.2554], ["H", "1a", 0.0666, 0.5769, 0.8593], ["H", "1a", 0.0364, 0.0756, 0.9452], ["H", "1a", 0.1426, 0.7888, 0.8349], ["H", "1a", 0.144, 0.9981, 0.0475], ["H", "1a", 0.1788, 0.3146, 0.3756], ["H", "1a", 0.218, 0.5027, 0.538], ["H", "1a", 0.261, 0.7158, 0.9359], ["H", "1a", 0.27, 0.7425, 0.3174], ["H", "1a", 0.2473, 0.3125, 0.0488], ["H", "1a", 0.3847, 0.3216, 0.8746], ["H", "1a", 0.3341, 0.0996, 0.2425], ["H", "1a", 0.3992, 0.9365, 0.4687], ["H", "1a", 0.3929, 0.4849, 0.0019], ["H", "1a", 0.4407, 0.607, 0.6872], ["H", "1a", 0.5426, 0.9717, 0.6144], ["H", "1a", 0.5722, 0.2757, 0.1564], ["H", "1a", 0.653, 0.1805, 0.7668], ["H", "1a", 0.5954, 0.8863, 0.9338], ["H", "1a", 0.6201, 0.7338, 0.3027], ["H", "1a", 0.6637, 0.68, 0.8582], ["H", "1a", 0.6991, 0.984, 0.1699], ["H", "1a", 0.7104, 0.5972, 0.4499], ["H", "1a", 0.7532, 0.8887, 0.8343], ["H", "1a", 0.8136, 0.4889, 0.7052], ["H", "1a", 0.7855, 0.4375, 0.2973], ["H", "1a", 0.8386, 0.7849, 0.6015], ["H", "1a", 0.9216, 0.0793, 0.4129], ["H", "1a", 0.8791, 0.0464, 0.6847], ["H", "1a", 0.9148, 0.9483, 0.2505], ["H", "1a", 0.9116, 0.3759, 0.1132], ["H", "1a", 0.9634, 0.2681, 0.5742], ["H", "1a", 0.8686, 0.0687, 0.041], ["H", "1a", 0.9638, 0.7639, 0.0959], ["H", "1a", 0.9894, 0.2558, 0.8349], ["O", "1a", 0.3466, 0.8135, 0.138], ["O", "1a", 0.7543, 0.4461, 0.9448], ["N", "1a", 0.4014, 0.5225, 0.1557], ["N", "1a", 0.8408, 0.6168, 0.2023], ["N", "1a", 0.8903, 0.7138, 0.0309]], "relaxed_in": "r²SCAN+rVV10", "starting_structure": "a measured one from the Crystallography Open Database"}, "values": {"r²SCAN_gap_without_the_coupling_eV": 3.3, "r²SCAN_gap_with_the_coupling_eV": 3.3, "valence_top_at": "near k = (0.44, 0.27, −0.17)", "conduction_bottom_at": "zone-boundary point k = (0.5, −0.5, 0)", "valence_spin_splitting_meV": 0, "conduction_spin_splitting_meV": 0, "conduction_spin_splitting_coefficient_α_eV_Å": "under 0.05"}, "ground_state": {"method": "r²SCAN+rVV10", "program": "dft", "energy_above_hull_meV_per_atom": 165, "magnetic_order": "none"}, "notes_on_the_results": {"notes": ["Without the coupling, neither edge is a threefold level that lies clear of the other bands, so no split-off energy is given.", "Spins at the valence edge: the band's two branches lie within 1 meV of each other. The edge is a valley away from the k-points at which time reversal makes them meet, so it has no linear coefficient.", "Spins at the conduction edge: the band's two branches lie within 1 meV of each other. Near the zone-boundary point k = (0.5, −0.5, 0) they have no splitting that is linear in k, or one with a coefficient under 0.05 eV Å.", "The remaining notes are on the crystal's structure and ground state.", "The crystal's relaxation moved far from the starting structure."]}, "run_times": {"this_property": ["r²SCAN single point, 2 runs (74 atoms): 20 s (60 k-points) and 22 s (18 k-points) on 16 vCPUs.", "r²SCAN single point with band energies, 2 runs (74 atoms, 18 k-points): 36 s (bands at 68 k-points) and 53 s (bands at 72 k-points) on 16 vCPUs.", "r²SCAN+SOC single point with band energies (74 atoms, 18 k-points, with a search for the band edges over many further k-points): 9.4 min on 16 vCPUs (Intel Xeon).", "Together these used 3.1 vCPU-hours."]}}